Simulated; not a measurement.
{"formula": "La6CoRuIn2", "space_group": "Fm-3m", "property": "Bader charges", "method": {"name": "r²SCAN, with Bader's analysis of the density", "program": "our DFT code", "known_error": "In our tests on over 100 crystals, our DFT code's and VASP's mean charges of an element differed by 0.01 e in the median, and by about 0.3 e at most, in perchlorates, where our DFT code's match a calculation with all the electrons."}, "notes": ["A Bader charge is not an oxidation state: in a salt it's usually smaller, and in an alloy it also counts how the atoms share the space.", "Our own script averages the atoms' charges, and gives any maximum of the density on a bond between two like atoms of a non-metal or metalloid to those atoms.", "Electrons between the atoms, as in an electride, count as an atom's unless the density has a maximum there.", "The remaining notes are on the crystal's structure and ground state.", "r²SCAN puts the magnetic metals Cr, Fe and Co too low in energy beside many of their compounds, so one that has been made can seem unstable, most of all where that element is among its competing phases."], "structure": {"cell": {"a": 10.755}, "sites": [["La", "24e", 0.2468, 0, 0], ["Co", "4a", 0, 0, 0], ["Ru", "4b", 0.5, 0.5, 0.5], ["In", "8c", 0.25, 0.25, 0.25]], "relaxed_in": "r²SCAN", "starting_structure": "a calculated one from the Alexandria database"}, "values": {"mean_charges_e": {"La": 1.07, "Co": -1.29, "Ru": -1.48, "In": -1.83}, "mean_basin_volumes_Å3": {"La": 27.2, "Co": 19.9, "Ru": 25.3, "In": 51.3}}, "ground_state": {"method": "r²SCAN", "program": "our DFT code", "energy_above_hull_meV_per_atom": 59, "magnetic_order": "none"}, "run_times": {"this_property": ["Our DFT code, r²SCAN single point with Bader charges (10 atoms, 7×7×7 k-mesh): 22 s on 4 vCPUs (AMD EPYC)."]}}